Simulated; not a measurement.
{"formula": "Si3P4", "space_group": "P-43m", "property": "point defect", "of": {"defect": "Al on Si's site"}, "method": {"name": "DD-RSH-CAM supercell at one k-point, with the atoms held where r²SCAN left them after a search in PBEsol, and corrected for its size", "program": "VASP 6.6.1, with our DFT code for the band gap and the permittivities, and pydefect 0.10.1 for the correction", "known_error": "Four deep acceptors' levels were 0.4 to 1.2 eV deeper than measured."}, "notes": ["Charges from +1 to −1 were calculated, in a supercell of 56 atoms whose images lie 10.2 Å apart. There, at one mean-value k-point, away from Γ, VASP relaxed eight defect structures with PBEsol, and then, with r²SCAN, the best at each charge that the defect held. A relaxation stops, often at its first step in the second functional, once it is predicted to gain under 4 meV more in the first or 8 meV in the second, and that gain is counted. One that runs out of steps may have up to 50 meV left. The size correction (after Kumagai and Oba) uses a static permittivity of 13.1.", "Only the nearest neighbours are listed, so longer bonds may be left out.", "A shallow level's depth isn't the hybrid's own, since the model takes its mass and permittivity from the study in r²SCAN."], "caution": "Some of these results are doubtful; see the notes after them.", "structure": {"cell": {"a": 5.083}, "sites": [["Si", "3c", 0, 0.5, 0.5], ["P", "4e", 0.2274, 0.2274, 0.2274]], "relaxed_in": "r²SCAN", "starting_structure": "a calculated one from the Alexandria database"}, "values": {"host_band_gap_eV": 0.92, "stable_charges": [0, -1], "transition_levels": [{"charges": "0/-1", "above_valence_band_eV": 0.04, "below_conduction_band_eV": 0.88, "kind": "shallow acceptor"}]}, "ground_state": {"method": "r²SCAN", "program": "our DFT code", "energy_above_hull_meV_per_atom": 31, "magnetic_order": "none"}, "notes_on_the_results": {"notes": ["VASP then ran DD-RSH-CAM on two of the defect's structures and on the perfect cell, with the atoms held. Those are the states that were stable in r²SCAN or might become so, and the hybrid hasn't tested any other charge. The valence-band top is the perfect cell's highest level, moved by r²SCAN's step from its k-point to the true top, and the gap of 0.9 eV is DD-RSH-CAM's by our DFT code. DD-RSH-CAM's share of exact exchange falls from 100% at short range to 9% at long range, which is the inverse of the crystal's electronic permittivity, and is half way between at 0.4 Å.", "As the Fermi level rises through the gap, the defect's charge goes from 0 to −1. (0/−1) is shallow: no deeper state of its hole was found, and a hydrogen-like model with a calculated band mass of 0.47 free-electron masses binds it by roughly 0.037 eV. No positive state was found to be stable in the gap.", "Counting from the valence-band top, the study from r²SCAN's energies, in HSE06's gap of 1.0 eV, has (0/−1) shallow, about 0.037 eV from the valence-band top by a hydrogen-like model.", "At a charge of −1, it has 4 P at 2.35 Å, where Si had 4 P at 2.27 Å.", "In DD-RSH-CAM some of the charge is in a band at a charge of 0, so that state is left out.", "These further numbers aren't settled. A state at a charge of 0 isn't counted, since some of the charge is in a band. If it is counted, then by DD-RSH-CAM's own states, at 0 and −1, (0/−1) lies 0.30 eV above the valence-band top. The energy of so spread a hole depends on the cell. At its one k-point, the perfect crystal's highest filled level lies 0.21 eV below the valence-band top, and the hole gains up to 0.16 eV by exchange with itself.", "The remaining notes are on the crystal's structure and ground state.", "At its size, the gap in r²SCAN is typically 20 to 40% too narrow, by our tests, and can be under half the real one."]}, "run_times": {"this_property": ["Our DFT code, r²SCAN DFPT permittivity and Born charges with their ground state (7 atoms, 500 k-points, 14×14×14 k-mesh for the density and further k-points of its own for the field's response): 37 s on 4 vCPUs (Intel Xeon 6975P-C).", "Our DFT code, RPA@r²SCAN dielectric matrix at one q-point with its ground state (7 atoms, 4 k-points, 1,178 empty bands, 150 eV screening cutoff): 11 s on 16 vCPUs (AMD EPYC).", "Our DFT code, DD-RSH-CAM single point (7 atoms, 108 k-points): 13 s on 16 vCPUs (Intel Xeon).", "Our DFT code, DD-RSH-CAM's screened stand-in single point with band energies (7 atoms, 108 k-points, bands at 2 k-points): 31 s on 16 vCPUs (AMD EPYC).", "Our DFT code, r²SCAN single point (7 atoms, 5×5×5 k-mesh): 3 s on 4 vCPUs (Intel Xeon 6975P-C).", "Our DFT code, HSE06 single point with band energies (7 atoms, 108 k-points, bands at 2 k-points): 15 s on 16 vCPUs (AMD EPYC).", "Our DFT code, r²SCAN single point with band energies (7 atoms, 128 k-points, bands at 4 k-points): 4 s on 4 vCPUs (AMD EPYC).", "Our DFT code, r²SCAN DFPT Γ-point phonons, permittivity and Born charges with their ground state (7 atoms, 500 k-points, 14×14×14 k-mesh for the density and further k-points of its own for the field's response): 45 s on 16 vCPUs (AMD EPYC).", "pydefect, finite-size charge corrections, 8 runs: 2 to 3 s each on 4 vCPUs (AMD EPYC), summing to 17 s.", "Its runs, timed or not, include those on the perfect crystal, and the semilocal search for the defect's structures."]}}